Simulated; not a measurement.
{"formula": "La2Zr2O7", "space_group": "Fd-3m", "property": "point defect", "of": {"defect": "Cl on O's site", "site": ["O", "48f", 0.4184, 0.125, 0.125]}, "method": {"name": "HSE06 supercell at one k-point, with the atoms held where r²SCAN left them after a search in PBEsol, and corrected for its size", "program": "VASP 6.6.1, with our DFT code for the band gap and the permittivities, and pydefect 0.10.1 for the correction", "known_error": "Twenty donors' levels were 0.13 eV from measured ones on average, but the eight deeper than 0.1 eV were 0.3 off and the worst 1.2."}, "notes": ["Only the nearest neighbours are listed, so longer bonds may be left out.", "The remaining notes are on the crystal's structure and ground state.", "The gap in r²SCAN is typically 20 to 30% too narrow, by our tests."], "caution": "Some of these results are doubtful; see the notes after them.", "structure": {"origin_choice": 2, "cell": {"a": 10.814}, "sites": [["La", "16c", 0, 0, 0], ["Zr", "16d", 0.5, 0.5, 0.5], ["O", "8a", 0.125, 0.125, 0.125], ["O", "48f", 0.4184, 0.125, 0.125]], "relaxed_in": "r²SCAN", "starting_structure": "a measured one from the Crystallography Open Database"}, "values": {"host_band_gap_eV": 5.6, "stable_charges": null, "transition_levels": [{"charges": "+1/-1", "above_valence_band_eV": null, "below_conduction_band_eV": null}]}, "ground_state": {"method": "r²SCAN", "program": "our DFT code", "energy_above_hull_meV_per_atom": 0, "magnetic_order": "none"}, "notes_on_the_results": {"notes": ["Charges from +1 to −1 were calculated, in a supercell of 88 atoms whose images lie 10.8 Å apart. There, at one mean-value k-point, away from Γ, VASP relaxed nine defect structures with PBEsol, and then, with r²SCAN, the best at each charge that the defect held. A relaxation stops, often at its first step in the second functional, once it is predicted to gain under 4 meV more in the first or 8 meV in the second, and that gain is counted. One that runs out of steps may have up to 50 meV left. The size correction (after Kumagai and Oba) uses a static permittivity of 30. Of two sites it is on the one that is lowest at a charge of +1, by 2.16 eV in PBEsol. Its other charges were started only there, and on another site its levels may differ.", "VASP then ran HSE06 on four of the defect's structures and on the perfect cell, with the atoms held. Those are the states that were stable in r²SCAN or might become so, and the hybrid hasn't tested any other charge. The valence-band top is the perfect cell's highest level, moved by r²SCAN's step from its k-point to the true top, and the gap of 5.6 eV is HSE06's by our DFT code.", "The study in r²SCAN has these doubts. At a charge of −1, but for the move of the conduction-band bottom to HSE06's, electrons are bound hardly more deeply than in the perfect crystal, if at all, and may lie on the host. So that charge isn't counted. Whether a charge more negative than +1 is stable isn't known, since that turns on an energy that this method can't give. The hybrid ran only on its structures, so a level beside a charge of −1 isn't settled here either.", "As the Fermi level rises through the gap, the defect's charge seems to go from +1 to −1. (+1/−1) isn't settled, and came out 4.43 eV above the valence-band top and 1.17 eV below the conduction-band bottom. It takes more than one electron at once (negative U), and there the charge 0 lies 0.20 eV higher.", "Counting from the valence-band top, the study from r²SCAN's energies, in the same gap, has (+1/−1) at 4.32 eV. Not all of that study's levels are settled.", "At a charge of +1, it has 2 Zr at 2.49 Å, 2 La at 2.86 Å and 4 O at 2.86 Å, where O had 2 Zr at 2.11 Å, 2 La at 2.64 Å and 4 O at 2.78 Å. At a charge of −1, it has 2 Zr at 2.48 to 2.53 Å, 4 O at 2.80 to 2.88 Å and 2 La at 2.89 Å, where O had 2 Zr at 2.11 Å, 2 La at 2.64 Å and 4 O at 2.78 Å.", "HSE06 often makes so wide a gap too narrow, by a few tenths of an eV or, in the widest, by over 2 eV, so levels may lie further from one edge or both than is given, and one just inside the true gap may be missed.", "The remaining notes are on the crystal's structure and ground state.", "Learned potentials relaxed some other structures of this formula and put them higher, and DFT didn't calculate them, so one may still be lower."]}, "run_times": {"this_property": ["Our DFT code, r²SCAN single point (22 atoms, 3×3×3 k-mesh): 5 s on 4 vCPUs (AMD EPYC).", "Our DFT code, HSE06 single point (22 atoms, 16 k-points): 23 s on 16 vCPUs (AMD EPYC).", "Our DFT code, r²SCAN single point with band energies (22 atoms, 4×4×4 k-mesh, bands at 4 k-points): 12 s on 4 vCPUs (AMD EPYC).", "Our DFT code, r²SCAN DFPT Γ-point phonons, permittivity and Born charges with their ground state (22 atoms, 3×3×3 k-mesh, further k-points of its own for the field's response): 35 s on 16 vCPUs (AMD EPYC).", "pydefect, finite-size charge corrections, 14 runs: 2 to 6 s each on 4 vCPUs, summing to 48 s.", "Its runs, timed or not, include those on the perfect crystal, and the semilocal search for the defect's structures."]}}